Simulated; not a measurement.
{"film": "amorphous InGaZnO₄ (cooled at 270 K/ps)", "defect": "one added H", "method": "Plane-wave PAW DFT in VASP 6.6.1, with the potentials In_d, Ga_d_GW, Zn, O and H, at 450 eV, in a periodic amorphous cell of about 72 metal atoms, made self-consistent at the one k-point (¼, ¼, ¼). Each run begins with a rough one in PBEsol, which in a charged cell gives a BRMIX warning, as it starts from neutral atoms. Every run is a single point at a structure that r²SCAN relaxed in our DFT code, in a cell that a learned potential had quenched. A defect's structure is a minimum from a search about one site. It needn't be the lowest there, nor its charge the stable one. The cell has one defect for about 100 O, and a uniform background cancels any charge. Its O are matched to the perfect film's by the least movement, which also names any vacant site, and a distance from the defect is from the nearest of that site and its H. r²SCAN and LAK are meta-GGAs, and HSE06 is a screened hybrid. A quadrupole coupling, as NMR sees it, is C_Q = eQV_zz/h, where V_zz is the largest principal value in size of the electric field gradient at the nucleus, with the atoms at rest and no spin. η is that tensor's asymmetry, from 0 to 1, and near 1 the sign of C_Q means little. Q is 2.85783 for ²H, −25.58 for ¹⁷O, 772 for ¹¹⁵In, 107 for ⁷¹Ga and 122 for ⁶⁷Zn, in mb (Pyykkö, Mol. Phys. 116, 1328, 2018), the last good to 8%. The cores are frozen, so their polarisation is left out. The atoms described are any H, any hydroxyl's O, the nearest metal to any H on metal and, where electrons are trapped, the nearby metal or pair of metals whose spheres gain most s electrons in r²SCAN. Beside an H, those must also match the metals that hold the electrons in our DFT code. If that leaves no O or no metal, the most changed one is added, which is that within 4 Å whose 1s level the defect moves most, up or down. In, Ga and Zn count as bonded to O within 2.65, 2.35 and 2.5 Å, and to H within 2.45, 2.2 and 2.25, and H to O within 1.3.", "film's_making": "The film is modelled by 8 cubic, periodic and stoichiometric cells of 168 atoms, with no surface and no hydrogen of their own. A learned potential cooled each from a melt, at 270 K/ps from 1,900 to 700 K, at no pressure. r²SCAN relaxed the cells to zero pressure, though a cube keeps a shear stress of about 1 GPa, and aged them: it put a vacancy (neutral, and +2) or a proton at each O, or a hydride beside each metal atom, relaxed, undid that and relaxed again, and kept any form that was over 0.04 eV lower with no O–O or metal–metal bond. A wider search can still find lower ones. A sputtered or ALD film isn't made so, and its structure may differ.", "known_errors": "Against PySCF's r²SCAN with all electrons in 11 small molecules, the gradients at In, Ga and Zn were on average 10 to 12% too small with the usual potentials, and 2 to 4% with semicore ones, which free the next s and p shells. With either they were about 4% too small at O, and 3% too large at H. In four cells of amorphous InGaZnO₄, semicore potentials raised In's by 10%, Ga's by 9% and Zn's by 4%. No value here is corrected for that. In five defects' cells with the usual potentials, a cutoff of 600 eV or four k-points moved an element's in r²SCAN by under 1% on average. No larger cell was tried, and no second code has repeated a film.", "lab_check": "Against seven measured couplings of Zn, Ga and O in crystalline oxides and hydroxides, r²SCAN's median miss was 20%, which misses our bar of 15%, LAK's 20% and HSE06's 18%. r²SCAN's were 20 to 26% too small at three Ga, 43% at the one Zn, and up to 17% too large at three O. With semicore potentials, which we tried afterwards, its median miss was 18%. We found none at In or H, or in a film.", "series": "Quadrupole couplings: added H atoms in amorphous InGaZnO₄ (cooled at 270 K/ps)", "cell": {"name": "cell 7, site 145", "atoms_with_no_defect": "In24 Ga24 Zn24 O96", "side_Å": 12.9, "film's_density_g/cm³": 5.75}, "charge": "−1", "hydrogen_is": "H on metal", "atoms_within_4_Å_of_the_defect_or_described_below,_by_their_numbers_in_this_cell,_xyz_in_Å": "H 168: 0.00 0.00 0.00; Zn 63: -0.60 0.20 -1.61; In 6: -0.75 -0.48 1.65; O 103: 1.31 1.10 -1.77; Zn 59: 1.37 1.77 1.26; O 74: 1.63 -1.70 -1.10; O 145: -2.36 -1.19 0.40; Ga 44: 2.58 -0.09 -0.96; O 98: -1.93 1.39 1.44; O 166: -2.11 1.56 -1.21; O 138: 0.87 -1.95 1.95; O 151: 0.70 0.70 2.72; O 115: 0.36 2.93 0.10; O 72: 2.82 0.49 0.77; Ga 35: -1.43 2.63 0.21; O 158: -1.34 -1.53 -2.23; Ga 31: 1.20 -2.78 0.31; Ga 26: -1.82 -2.52 -0.74; O 120: -0.45 -3.53 -0.04; Zn 65: 2.42 -0.36 2.72; In 9: -3.61 0.56 0.24; Ga 45: 1.12 3.07 -1.77; O 110: -0.98 1.03 -3.58; O 124: -1.97 -0.58 3.35; Zn 70: 1.06 0.89 -3.74", "about_this_form": ["This form came from a search for H on metal, which usually isn't the lowest at this charge: in r²SCAN a hydroxyl beside a metal–metal bond is often lower."], "nuclei": [{"nucleus": "²H of atom 168", "is": "an H on metal", "neighbours_(and_how_many_O_each_metal_has)": "Zn at 1.73 Å (4 O), In at 1.87 Å (5 O); nearest O at 2.46 and 2.60 Å", "C_Q_MHz": {"r²SCAN": 0.058, "LAK": 0.059, "HSE06": 0.06}, "η": {"r²SCAN": 0.28, "LAK": 0.28, "HSE06": 0.27}}, {"nucleus": "¹⁷O of atom 145", "is": "the most changed O within 4 Å", "neighbours_(and_how_many_O_each_metal_has)": "Ga at 1.83 Å (4 O), In at 2.15 Å (6 O), In at 2.16 Å (5 O)", "from_the_defect_Å": 2.68, "in_the_perfect_film": "Ga at 1.88 Å (4 O), In at 2.08 Å (5 O), Zn at 2.28 Å (5 O), In at 2.36 Å (6 O)", "moved_from_there_Å": 0.72, "in_the_perfect_film_in_r²SCAN": {"C_Q_MHz": 2.74, "η": 0.37}, "C_Q_MHz": {"r²SCAN": 5.32, "LAK": 4.94, "HSE06": 5.5}, "η": {"r²SCAN": 0.55, "LAK": 0.58, "HSE06": 0.56}}, {"nucleus": "⁶⁷Zn of atom 63", "is": "the nearest metal to an H on metal", "neighbours": "O at 1.98, 2.07, 2.12 and 2.17 Å; H at 1.73 Å; nearest metal Zn at 2.78 Å", "from_the_defect_Å": 1.73, "in_the_perfect_film": "O at 1.97, 2.06, 2.08, 2.11 and 2.28 Å; nearest metal Zn at 2.77 Å", "moved_from_there_Å": 0.24, "in_the_perfect_film_in_r²SCAN": {"C_Q_MHz": -15.4, "η": 0.45}, "C_Q_MHz": {"r²SCAN": -10.6, "LAK": -10.9, "HSE06": -10.9}, "η": {"r²SCAN": 0.95, "LAK": 0.99, "HSE06": 0.97}}], "other_atoms_within_4_Å": {"columns": "the atom (and its neighbours), its distance from the defect in Å, C_Q in MHz in the perfect film in r²SCAN, the same here in r²SCAN, LAK and HSE06, and η here in r²SCAN", "rows": ["In 6 (5 O and 1 H, was 5 O) 1.87 186 203 202 214 0.36", "O 103 (Ga2Zn2) 2.46 2.78 3.65 3.59 3.71 0.71", "Zn 59 (4 O) 2.57 17.5 16.2 16.6 16.7 0.92", "O 74 (Ga2Zn) 2.60 4.66 5.71 5.45 5.86 0.38", "Ga 44 (4 O) 2.75 18.1 13.7 13.6 14.2 0.79", "O 98 (In3Ga) 2.78 -2.65 -2.87 -2.71 -2.97 0.43", "O 166 (InGa2Zn) 2.89 -2.03 -1.95 -1.86 -2.03 0.69", "O 138 (In2GaZn) 2.89 3.50 -2.86 -2.70 -3.00 0.96", "O 151 (InZn3) 2.90 2.77 -2.32 -2.21 -2.37 0.84", "O 115 (InGa2Zn) 2.96 2.28 2.56 2.40 2.63 0.67", "O 72 (GaZn3) 2.97 -3.60 -3.63 -3.39 -3.82 0.14", "Ga 35 (4 O) 3.00 22.2 19.5 19.5 20.1 0.39", "O 158 (Ga2Zn) 3.02 4.55 5.09 4.79 5.28 0.64", "Ga 31 (4 O) 3.04 12.0 13.3 13.2 13.7 0.20", "Ga 26 (4 O) 3.20 14.4 6.9 7.0 7.3 0.44", "O 120 (Ga2Zn) 3.56 5.65 5.89 5.50 6.09 0.68", "Zn 65 (6 O) 3.65 -22.2 -23.2 -23.7 -23.9 0.05", "In 9 (6 O) 3.66 143 168 165 176 0.22", "Ga 45 (5 O) 3.72 -11.0 -10.2 -10.1 -10.7 0.58", "O 110 (InGaZn2) 3.85 4.31 4.21 3.98 4.39 0.64", "O 124 (In2Ga) 3.93 5.67 5.66 5.27 5.90 0.29", "Zn 70 (5 O, was 6 O) 3.98 -19.1 -18.8 -19.2 -19.4 0.68"]}, "run_times": ["r²SCAN ground state, with core levels and field gradients, in VASP, 2 runs (168 to 169 atoms): 680 to 868 s each on 16 vCPUs (AMD EPYC, Intel Xeon).", "LAK ground state, with core levels and field gradients, in VASP (169 atoms): 880 s on 16 vCPUs (AMD EPYC).", "HSE06 ground state, with core levels and field gradients, in VASP (169 atoms): 2,625 s on 16 vCPUs (AMD EPYC)."]}